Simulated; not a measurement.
{"formula": "SrYb(CN2)Cl2", "space_group": "Cm", "property": "orbital make-up of the electronic states", "method": {"name": "r²SCAN, with Löwdin's projections of the states", "program": "our DFT code", "known_error": "In our tests on 61 crystals, our DFT code and VASP agreed within 0.05 eV on a centre and 1 point on a share nine times in ten, but another choice of orbitals often changes a share by 10 to 60% of itself, and typically moves a centre by 0.1 eV, or by 0.3 for an early metal's d and 0.7 for a metal's p."}, "notes": ["Our DFT code projects the states on free atoms' orbitals, made orthogonal by Löwdin's method, and our own script averages over energy, so counts and shares are approximate.", "A shell's centre is the mean energy of the middle 80% of its filled states, over all its element's atoms, and its marks are the means around their 10% and 90% points. Its count includes its share of the bonds, so a formally empty shell has one too.", "What a shell has below the lowest energy that is counted, as in the 2s bands of N, O and F, is left out, so its count can be short.", "Energies are from the valence-band top, and states are counted down to −12 eV. A shell may have gaps between its marks, so its centre is a mean and needn't be a level. Weight in a distant band can pull a mark far out, and the centre too.", "The shares of the highest filled and the lowest empty state are means over any states that are degenerate with them. Those within 0.3 eV can differ, since a flatter band nearby can outweigh that state.", "The empty d shell of Sr is projected on for the shares, and not for the counts.", "The d shells of Sr and Yb are wide enough to take in part of the neighbours' states, so their weight in the filled states can be too high.", "These states are calculated without spin–orbit coupling, which would split Yb 4f.", "The remaining notes are on the crystal's structure and ground state.", "r²SCAN binds trivalent Yb too weakly, by about 0.6 eV for each Yb atom beyond its usual error, and divalent YbCl₂ by 0.4, in our tests against measurement.", "r²SCAN puts ytterbium's filled 4f states too high, so the real gap may be much wider than r²SCAN's.", "With spin–orbit coupling a gap in r²SCAN is usually too narrow, so it needn't be nearer the real one than the gap without."], "caution": "Some of these results are doubtful; see the notes after them.", "values": {"filled_shells": {"Yb 5d": {"electrons_per_atom": 0.9, "centre_eV": -6.81, "lower_mark_eV": -8.9, "upper_mark_eV": -4.2}, "Yb 4f": {"electrons_per_atom": 13.9, "centre_eV": -0.08, "lower_mark_eV": -0.1, "upper_mark_eV": 0.0}, "C 2p": {"electrons_per_atom": 1.9, "centre_eV": -8.26, "lower_mark_eV": -8.5, "upper_mark_eV": -7.1}, "N 2p": {"electrons_per_atom": 4.0, "centre_eV": -6.45, "lower_mark_eV": -9.0, "upper_mark_eV": -4.2}, "Cl 3p": {"electrons_per_atom": 5.6, "centre_eV": -6.29, "lower_mark_eV": -7.2, "upper_mark_eV": -5.7}}, "shares_within_0.3_eV_of_the_valence_band_top_percent": {"Yb 4f": 99}, "shares_within_0.3_eV_of_the_conduction_band_bottom_percent": {"Sr 4d": 15, "Yb 5d": 11, "C 2p": 3, "N 2p": 2, "Yb 4f": 1, "Cl 3p": 1, "the rest": 67}, "shares_of_the_highest_filled_state_percent": {"Yb 4f": 98, "N 2p": 1, "Cl 3p": 1}, "shares_of_the_lowest_empty_state_percent": {"Yb 5d": 4, "Sr 4d": 3, "Yb 4f": 2, "the rest": 91}}, "structure": {"cell": {"a": 9.501, "b": 4.101, "c": 7.108, "beta": 98.28}, "sites": [["Sr", "2a", 0, 0, 0], ["Yb", "2a", 0.3675, 0, 0.5423], ["C", "2a", 0.6816, 0, 0.7556], ["N", "2a", 0.5645, 0, 0.8098], ["N", "2a", 0.7986, 0, 0.7005], ["Cl", "2a", 0.0551, 0, 0.4266], ["Cl", "2a", 0.3114, 0, 0.1336]], "relaxed_in": "r²SCAN", "starting_structure": "a calculated one from the Open Quantum Materials Database"}, "ground_state": {"method": "r²SCAN", "program": "our DFT code", "energy_above_hull_meV_per_atom": 24, "magnetic_order": "none"}, "notes_on_the_results": {"notes": ["The rest of the states lies in shells that aren't named, such as most elements' outer s, or in no orbital, as between the atoms. At the conduction-band bottom it is so large that the named shells are a poor description. Most metals' empty p shells aren't projected on, so their neighbours' counts and shares take in part of that weight."]}, "run_times": {"this_property": ["Our DFT code, r²SCAN single point with density of states, 2 runs (7 atoms, 256 k-points, 1,800-point k-mesh for the density of states): 43 to 61 s each on 16 vCPUs (Intel Xeon).", "Of these, the runs added for the analysis of the shells (methods run: r²SCAN) used 11 vCPU-minutes.", "Of these, the runs added for the analysis of the band edges (methods run: r²SCAN) used 16 vCPU-minutes.", "A calculation may also rest on runs that weren't added for it."]}}